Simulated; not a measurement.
{"formula": "Rb2KGaF6", "space_group": "Fm-3m", "property": "electronic permittivity and Born charges", "method": {"name": "HSE06 perturbation theory, with the ions held, on the structure from r²SCAN", "program": "dft", "known_error": "In our tests of HSE06 on 19 crystals without moments, the electronic permittivity was typically 2% from the measured one, and at worst 35% too low."}, "notes": ["The indices and the reflectance, at normal incidence, hold well below the gap and above the vibrations, and the polarisability is by Clausius and Mossotti's relation.", "Tensors have x along a and y in the plane of a and b, and a Born tensor is that of the atom at its site's listed position, with a row for each direction of the field.", "The remaining notes are on the crystal's structure and ground state.", "The gap of a halide in r²SCAN is typically 25 to 35% too narrow, by our tests."], "caution": "Some of these results are doubtful; see the notes after them.", "values": {"electronic_permittivity": 2.0, "refractive_index": 1.42, "principal_refractive_indices": [1.415, 1.415, 1.415], "birefringence": 0.0, "reflectance_below_the_gap": 0.03, "electronic_polarisability_Å3_per_formula_unit": 10.2, "electronic_permittivity_tensor": [[2.0, 0, 0], [0, 2.0, 0], [0, 0, 2.0]], "born_charges_e": [{"site": "Rb", "mean": 1.22}, {"site": "K", "mean": 1.22}, {"site": "Ga", "mean": 2.9}, {"site": "F", "mean": -1.09, "tensor": [[-1.45, 0, 0], [0, -0.91, 0], [0, 0, -0.91]]}]}, "structure": {"cell": {"a": 8.79}, "sites": [["Rb", "8c", 0.25, 0.25, 0.25], ["K", "4a", 0, 0, 0], ["Ga", "4b", 0.5, 0.5, 0.5], ["F", "24e", 0.2843, 0, 0]], "relaxed_in": "r²SCAN", "starting_structure": "a calculated one from the Materials Project"}, "ground_state": {"method": "r²SCAN", "program": "dft", "energy_above_hull_meV_per_atom": 0, "magnetic_order": "none"}, "notes_on_the_results": {"notes": ["The structure's stability wasn't tested in HSE06. In r²SCAN a vibration at Γ is imaginary, at 40i cm⁻¹."]}, "run_times": {"this_property": ["HSE06 single point (10 atoms, 16 k-points): 5 s on 16 vCPUs (AMD EPYC).", "HSE06 DFPT permittivity and Born charges with their ground state (10 atoms, 16 k-points, further k-points of its own for the field's response): 21 s on 16 vCPUs (AMD EPYC).", "Together these used 6.9 vCPU-minutes."]}}